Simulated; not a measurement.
{"formula": "Ba2LaPaAs4", "space_group": "P2/m", "property": "effective masses", "method": {"name": "r²SCAN+rVV10 without spin–orbit coupling or phonons, as the bare bands' conductivity masses, averaged over each edge's carriers at 300 K", "program": "The DFT code and BoltzTraP2 26.3.1", "known_error": "We have no test on f bands, whose masses depend strongly on the functional."}, "notes": ["A carrier's mass is the harmonic mean over directions.", "The distance to the next band is the least at one k-point, among the states within 0.1 eV of the edge.", "In reality an actinide's 5f bands are much changed by spin–orbit coupling and by correlation, which are left out, so the figures for any edge that is made of them are only a rough guide.", "Coordinates of k are in the reciprocal axes of the conventional cell.", "The remaining notes are on the crystal's structure and ground state.", "Few compounds of Pa have been made, so a missing competing phase is likelier than usual."], "caution": "The crystal's structure or ground state is in some doubt; see the notes after the results.", "structure": {"cell": {"a": 7.604, "b": 4.398, "c": 7.873, "beta": 108.74}, "sites": [["Ba", "1a", 0, 0, 0], ["Ba", "1e", 0.5, 0.5, 0], ["La", "1f", 0, 0.5, 0.5], ["Pa", "1g", 0.5, 0, 0.5], ["As", "2m", 0.2581, 0, 0.7115], ["As", "2n", 0.2804, 0.5, 0.2939]], "relaxed_in": "r²SCAN+rVV10", "starting_structure": "a calculated one from the Alexandria database"}, "values": {"electron_mass_mₑ": 0.42, "electron_masses_by_direction_mₑ": {"at 3° from [101]": 0.31, "along b": 0.33, "at 5° from [10−1]": 1.1}, "electron_density_of_states_mass_mₑ": 0.55, "effective_density_of_conduction_states_at_300_K_per_cm3": 1e+19, "conduction_bottom_at": "Γ", "distance_to_the_next_conduction_band_eV": 0.07, "hole_mass_mₑ": 0.44, "hole_masses_by_direction_mₑ": {"at 14° from [101]": 0.27, "along b": 0.51, "at 12° from [10−1]": 0.82}, "hole_density_of_states_mass_mₑ": 0.46, "effective_density_of_valence_states_at_300_K_per_cm3": 7.7e+18, "valence_top_at": "zone-boundary point k = (0.5, 0, −0.5)", "distance_to_the_next_valence_band_eV": 0.2}, "ground_state": {"method": "r²SCAN+rVV10", "program": "dft", "energy_above_hull_meV_per_atom": 4, "magnetic_order": "none"}, "notes_on_the_results": {"notes": ["The remaining notes are on the crystal's structure and ground state.", "In r²SCAN+rVV10, a gap as narrow as this crystal's is often half the real one, or less."]}, "run_times": {"this_property": ["r²SCAN+rVV10 single point with band energies, 5 runs (8 atoms, 96 k-points): from 8 s (bands at 259 k-points) to 11 s (bands at 320 k-points) on 16 vCPUs, summing to 47 s.", "BoltzTraP2, band interpolation and Boltzmann transport (8 atoms, 5 bands, 575 irreducible k-points): 9 s on 4 vCPUs (AMD EPYC).", "Together these used 13 vCPU-minutes."]}}